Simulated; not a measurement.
{"formula": "La3Ta2N5Se2", "space_group": "I4/mmm", "property": "electronic permittivity and Born charges", "method": {"name": "HSE06 perturbation theory, with the ions held, on the structure from r²SCAN", "program": "dft", "known_error": "In our tests of HSE06 on 19 crystals without moments, the electronic permittivity was typically 2% from the measured one, and at worst 35% too low."}, "notes": ["The values leave out spin–orbit coupling.", "The remaining notes are on the crystal's structure and ground state.", "With spin–orbit coupling a gap in r²SCAN is usually too narrow, so it needn't be nearer the real one than the gap without."], "caution": "Some of these results are doubtful; see the notes after them.", "structure": {"cell": {"a": 4.118, "c": 23.997}, "sites": [["La", "2a", 0, 0, 0], ["La", "4e", 0, 0, 0.1604], ["Ta", "4e", 0, 0, 0.4189], ["N", "2b", 0, 0, 0.5], ["N", "8g", 0, 0.5, 0.0886], ["Se", "4e", 0, 0, 0.2983]], "relaxed_in": "r²SCAN", "starting_structure": "a calculated one from the Alexandria database"}, "values": {"electronic_permittivity": null, "refractive_index": null, "principal_refractive_indices": null, "birefringence": null, "reflectance_below_the_gap": null, "electronic_polarisability_Å3_per_formula_unit": null, "electronic_permittivity_tensor": null, "born_charges_e": null}, "ground_state": {"method": "r²SCAN", "program": "dft", "energy_above_hull_meV_per_atom": 0, "magnetic_order": "none"}, "notes_on_the_results": {"notes": ["The numbers that follow are only as calculated, and are too unsure to count as results. The response to a field didn't converge with the k-points of our usual mesh, and no finer one was run.", "Electronic permittivity ε∞, with the ions held: 9.63 in the plane of a and b and 8.28 along c, with a mean of 9.18. Well below the gap and above the vibrations, the mean gives a refractive index of 3.030, and the birefringence is 0.224, with the lower index for a field along c.", "Born charges in e, as means over directions: La1 +4.08, La2 +4.13, Ta +9.02 (principal values +6.88, +10.09 and +10.09), N1 −4.71 (principal values −7.56, −3.28 and −3.28), N2 −5.07 (principal values −8.23, −3.94 and −3.03), Se −2.70 (principal values −3.09, −2.51 and −2.51).", "Where the gap without exact exchange is narrow or closed, as it is here, HSE06's electronic permittivity can be far off.", "The structure's stability wasn't tested in HSE06. In r²SCAN a vibration at Γ is imaginary, at 179i cm⁻¹.", "The remaining notes are on the crystal's structure and ground state.", "In r²SCAN, a gap as narrow as this crystal's is often half the real one, or less."]}, "run_times": {"this_property": ["HSE06 single point (12 atoms, 49 k-points): 15 s on 16 vCPUs (Intel Xeon).", "HSE06 DFPT permittivity and Born charges with their ground state (12 atoms, 49 k-points): 34 min on 32 vCPUs (Intel Xeon).", "Together these used 18 vCPU-hours."]}}